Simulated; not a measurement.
{"material": "amorphous SiO₂/largely crystalline HfO₂ with an oxide layer of 75% Sc and 25% Y", "family": "dipole layers between amorphous silica and largely crystalline hafnia", "design": {"dopant": "Y", "codopant": "Sc", "share": 75}, "added_cations_1e14_per_cm2": {"Sc": 5.44, "Y": 1.81}, "method": "Learned potentials made this structure. NEP89 quenched the two films, and PET-MAD relaxed them, and then, with every mass set to 25 u, melted the middle of the stack at 5000 K, held it at 3200 K for 4.5 ps, cooled it to 1400 K in 9 ps and then to 100 K, and relaxed it. r²SCAN at 500 eV (PAW, Γ point, dipole correction) then relaxed it for up to 12 steps, towards 0.12 eV/Å. Atoms tagged 0 stayed where the potentials put them, and those tagged 2 moved as one body. The undoped stacks' and crystalline oxides' values were calculated beforehand in the DFT code, with the same PAW files. A threshold shift is the vacuum step of a blank, which is the same stack with a layer of HfO₂, less this stack's.", "check_against_measurements": "This method missed its check: for six elements, differences between mean shifts were 0.32 V off, where 0.25 was allowed and predicting no change gives 0.44. That supports a large change's direction, and not its size. The other quantities are unchecked. Measured with Sc alone, in other stacks: −0.05 V for a whole film of its oxide, with fixed charge taken out (Adachi et al., ECS Transactions 11(4), 157, 2007). Measured with Y alone, in other stacks: −0.14 V for 0.1 nm of its oxide, and −0.22 V for 0.7 nm (Zheng et al., IEEE Transactions on Electron Devices, 2022).", "limits": "There is no silicon channel, gate metal or fixed charge, and the layer was put at the interface by hand. The potentials have no explicit long-range electrostatics. PET-MAD's energies favour large dipoles more than r²SCAN's do, so it probably exaggerates differences between layers. The slab's free faces can set its gap. The melt's height is fixed by an assumed volume for each oxide, which the added thickness mostly repeats.", "note": "This is one small glass. Its step scatters from glass to glass by 0.6 to 1.2 V, depending on the layer, so only the mean of many is a prediction. A state's shares are as the DFT code divides it among the atoms, and another division would give other shares.", "zero_of_the_shifts": "The blank only adds HfO₂ to HfO₂, which should shift nothing, yet its vacuum step lies 0.26 ± 0.05 V from that of the stack with no layer, for an unknown cause. So the zero of these shifts is unsure by about that much, and those from the blank were mostly more negative than the measured ones. This layer's mean shift is negative from the blank and positive from the stack with no layer, so the calculation doesn't show which way it moves a threshold.", "threshold_shift_of_all_cells_V": {"mean": -0.136, "standard_error": 0.066, "cells": 128, "mean_from_the_stack_with_no_layer": 0.129}, "r2SCAN": {"vacuum_step_hafnia_less_silica_eV": -2.166, "slab_gap_eV": 3.203, "highest_filled_state_shares": {"O": 0.94, "Si": 0.03, "Hf": 0.0, "Y": 0.0, "Sc": 0.02}, "lowest_empty_state_shares": {"O": 0.39, "Si": 0.0, "Hf": 0.47, "Y": 0.0, "Sc": 0.13}, "threshold_shift_V": 1.15, "largest_force_left_eV_per_angstrom": 0.567, "dopants": {"Sc": {"effective_coordination_number": 4.45, "oxygen_bond_angstrom": 2.047, "share_of_its_oxygens_on_Si": 0.43, "share_of_its_oxygens_on_Hf": 0.61}, "Y": {"effective_coordination_number": 5.55, "oxygen_bond_angstrom": 2.263, "share_of_its_oxygens_on_Si": 0.64, "share_of_its_oxygens_on_Hf": 0.27}}, "Si_O_Si_bridges": 40, "oxygens_on_one_Si": 16, "O_O_bonds": 0}, "structure_from_the_learned_potentials": {"cell_angstrom": [10.5, 10.5, 29.0], "elements": "O Si O O O Si Si Si Si O O Si O O O O Si O O O O O O Si O Si O O O O O Si O O O O Si O O Si O O Si O Si Si O O O Si Si Si Si O Si Si O Si O O O Si Si O O O O O O O O O O Hf O O O Hf Hf Hf O O O Hf O O O O Hf Hf Hf Hf O Hf Hf O O O O O Hf Hf O O O Hf Hf Hf O O O O O O O Hf O O O O O O O Hf O O Hf Hf Hf O O Hf O O O O Hf O O O O O O Hf Y O O O O O O Sc Sc O Sc O O O Sc Y O O Sc Sc", "tags": "10011101111111000001100011010111011110101011100001010001110100000111000122221112212121111111212211222121222122221112111221121212211122112211221211111111111111111111", "positions_angstrom": [[7.171, 7.091, 10.374], [4.524, 10.298, 5.887], [1.972, 4.996, 6.433], [3.264, 10.398, 9.905], [2.012, 3.012, 11.877], [3.019, 2.284, 13.009], [3.104, 3.962, 7.003], [8.426, 6.532, 11.287], [6.148, 8.293, 10.753], [1.135, 8.829, 9.912], [8.282, 6.953, 12.812], [1.887, 10.031, 10.668], [4.256, 1.485, 12.377], [7.652, 2.673, 10.547], [4.598, 0.019, 7.525], [3.506, 0.895, 5.224], [0.924, 6.164, 6.898], [7.426, 4.479, 6.28], [9.435, 8.549, 8.597], [10.296, 3.21, 10.276], [7.013, 9.32, 11.659], [1.912, 10.171, 6.829], [0.801, 6.593, 8.467], [9.848, 1.529, 6.231], [0.722, 8.269, 13.802], [4.131, 6.503, 11.732], [3.828, 8.836, 5.663], [9.248, 9.917, 12.666], [4.62, 3.964, 6.336], [2.042, 1.298, 13.815], [4.432, 5.921, 10.238], [0.078, 7.719, 9.401], [3.237, 8.404, 8.181], [8.893, 6.146, 16.416], [4.952, 7.9, 11.751], [2.624, 6.952, 12.207], [1.034, 0.979, 16.548], [7.57, 10.186, 7.48], [10.148, 1.952, 12.592], [2.565, 8.672, 6.707], [0.988, 0.859, 10.721], [9.697, 3.078, 6.638], [0.634, 2.34, 11.353], [3.234, 8.421, 14.418], [2.224, 8.214, 13.194], [2.15, 1.126, 6.107], [9.974, 0.565, 7.544], [9.91, 5.659, 6.514], [6.497, 2.114, 6.867], [4.671, 4.511, 9.41], [7.138, 0.727, 6.297], [8.217, 10.44, 11.525], [8.919, 4.444, 6.986], [8.658, 4.427, 8.604], [4.135, 9.626, 8.81], [8.74, 3.744, 10.089], [5.506, 9.046, 9.469], [4.987, 4.377, 13.907], [6.092, 4.233, 8.482], [9.428, 4.394, 14.476], [2.488, 2.455, 7.003], [8.942, 10.105, 8.362], [6.124, 3.7, 6.939], [1.508, 7.546, 6.224], [8.492, 1.073, 5.452], [8.517, 4.913, 11.224], [8.653, 0.074, 9.954], [9.847, 7.042, 10.657], [3.309, 4.565, 8.468], [6.03, 0.002, 5.351], [0.724, 1.404, 5.374], [4.693, 3.338, 10.458], [3.627, 2.691, 21.958], [5.377, 3.808, 22.24], [0.13, 5.218, 21.758], [5.37, 5.179, 23.708], [3.903, 9.947, 18.41], [6.999, 0.04, 19.601], [3.619, 8.222, 19.289], [7.13, 1.225, 23.349], [7.127, 10.468, 21.767], [9.268, 1.317, 19.52], [1.876, 10.428, 23.721], [7.268, 3.361, 19.081], [7.124, 7.942, 21.95], [5.639, 8.842, 20.102], [0.41, 4.907, 18.264], [8.967, 3.038, 17.551], [8.556, 7.812, 17.358], [3.568, 4.838, 19.661], [10.42, 6.11, 19.737], [7.367, 9.885, 14.247], [3.615, 5.219, 21.758], [8.64, 1.025, 17.002], [8.88, 3.806, 22.242], [8.874, 5.181, 23.709], [1.863, 3.821, 20.137], [7.367, 1.004, 12.478], [8.882, 10.429, 23.719], [5.377, 10.429, 23.722], [5.374, 9.059, 22.25], [1.798, 6.385, 17.339], [3.624, 10.467, 21.765], [2.156, 6.532, 19.545], [0.129, 2.692, 21.96], [3.62, 6.47, 23.343], [1.877, 3.809, 22.246], [0.211, 2.834, 19.084], [0.129, 10.469, 21.761], [0.123, 7.943, 21.953], [5.381, 2.372, 23.769], [1.869, 7.622, 23.773], [6.595, 7.377, 17.744], [5.334, 3.852, 20.101], [5.412, 1.11, 20.075], [3.628, 1.222, 23.349], [3.506, 7.608, 17.26], [6.54, 4.684, 17.918], [9.051, 4.002, 20.071], [1.88, 2.371, 23.776], [5.375, 7.619, 23.771], [1.45, 1.287, 19.634], [7.799, 1.112, 15.179], [7.122, 6.472, 23.338], [7.883, 9.818, 17.83], [7.12, 5.218, 21.754], [5.26, 5.923, 17.102], [8.875, 9.06, 22.246], [0.129, 1.22, 23.349], [3.431, 4.996, 17.649], [4.808, 6.475, 19.421], [0.103, 10.205, 19.607], [7.131, 2.693, 21.955], [8.87, 7.622, 23.77], [6.238, 3.482, 13.337], [0.979, 5.817, 15.724], [1.873, 9.06, 22.246], [3.622, 7.942, 21.959], [1.013, 2.494, 17.198], [2.398, 0.23, 16.299], [1.874, 5.18, 23.72], [8.878, 2.372, 23.776], [8.829, 9.29, 20.198], [0.123, 6.474, 23.343], [9.684, 6.79, 14.374], [0.179, 7.585, 18.161], [0.046, 0.067, 17.597], [1.946, 9.19, 20.137], [5.3, 5.149, 15.32], [8.588, 6.717, 19.379], [3.645, 3.467, 13.987], [9.999, 4.422, 16.312], [3.869, 9.44, 15.94], [5.681, 9.673, 15.092], [5.844, 2.313, 11.599], [6.982, 1.618, 18.186], [2.124, 9.569, 12.212], [8.518, 8.642, 15.407], [3.513, 0.771, 19.808], [8.367, 2.838, 13.52], [4.754, 5.535, 12.822], [10.357, 0.98, 15.395], [0.481, 0.182, 13.556], [6.696, 7.02, 19.874]]}, "structure_after_r2SCAN": {"cell_angstrom": [10.5, 10.5, 29.0], "elements": "O Si O O O Si Si Si Si O O Si O O O O Si O O O O O O Si O Si O O O O O Si O O O O Si O O Si O O Si O Si Si O O O Si Si Si Si O Si Si O Si O O O Si Si O O O O O O O O O O Hf O O O Hf Hf Hf O O O Hf O O O O Hf Hf Hf Hf O Hf Hf O O O O O Hf Hf O O O Hf Hf Hf O O O O O O O Hf O O O O O O O Hf O O Hf Hf Hf O O Hf O O O O Hf O O O O O O Hf Y O O O O O O Sc Sc O Sc O O O Sc Y O O Sc Sc", "tags": "10011101111111000001100011010111011110101011100001010001110100000111000122221112212121111111212211222121222122221112111221121212211122112211221211111111111111111111", "positions_angstrom": [[7.225, 7.073, 10.395], [4.524, 10.298, 5.887], [1.972, 4.996, 6.433], [3.323, 10.403, 9.929], [2.007, 2.983, 11.939], [2.959, 2.216, 13.092], [3.104, 3.962, 7.003], [8.487, 6.619, 11.314], [6.142, 8.247, 10.724], [1.167, 8.872, 9.839], [8.343, 7.024, 12.866], [1.917, 10.043, 10.63], [4.148, 1.373, 12.42], [7.686, 2.844, 10.554], [4.598, 0.019, 7.525], [3.506, 0.895, 5.224], [0.924, 6.164, 6.898], [7.426, 4.479, 6.28], [9.435, 8.549, 8.597], [10.356, 3.268, 10.282], [6.985, 9.271, 11.66], [1.912, 10.171, 6.829], [0.801, 6.593, 8.467], [9.848, 1.529, 6.231], [0.745, 8.099, 13.664], [4.084, 6.446, 11.634], [3.828, 8.836, 5.663], [9.233, 9.792, 12.561], [4.62, 3.964, 6.336], [1.943, 1.287, 13.898], [4.534, 5.834, 10.204], [0.106, 7.749, 9.385], [3.237, 8.404, 8.181], [9.265, 5.682, 16.326], [4.968, 7.8, 11.715], [2.546, 6.946, 11.884], [1.313, 0.434, 16.305], [7.57, 10.186, 7.48], [10.138, 1.834, 12.477], [2.565, 8.672, 6.707], [1.049, 0.887, 10.62], [9.697, 3.078, 6.638], [0.672, 2.322, 11.322], [3.326, 8.068, 14.179], [2.223, 8.089, 13.034], [2.15, 1.126, 6.107], [9.974, 0.565, 7.544], [9.91, 5.659, 6.514], [6.497, 2.114, 6.867], [4.674, 4.43, 9.383], [7.138, 0.727, 6.297], [8.186, 10.4, 11.486], [8.919, 4.444, 6.986], [8.658, 4.427, 8.604], [4.135, 9.626, 8.81], [8.823, 3.833, 10.073], [5.505, 9.005, 9.447], [4.956, 4.27, 13.766], [6.092, 4.233, 8.482], [9.582, 4.159, 14.234], [2.488, 2.455, 7.003], [8.942, 10.105, 8.362], [6.124, 3.7, 6.939], [1.508, 7.546, 6.224], [8.492, 1.073, 5.452], [8.671, 4.986, 11.282], [8.623, 0.089, 9.923], [9.895, 7.134, 10.689], [3.309, 4.565, 8.468], [6.03, 0.002, 5.351], [0.724, 1.404, 5.374], [4.643, 3.177, 10.338], [4.039, 2.201, 21.724], [5.789, 3.318, 22.005], [0.542, 4.728, 21.523], [5.782, 4.688, 23.474], [4.284, 9.345, 18.093], [7.303, -0.454, 19.392], [3.991, 7.662, 19.058], [7.542, 0.734, 23.114], [7.54, 9.978, 21.533], [9.749, 0.847, 19.303], [2.288, 9.938, 23.486], [7.727, 2.94, 18.744], [7.536, 7.452, 21.716], [5.99, 8.32, 19.898], [0.807, 4.364, 17.961], [9.272, 2.561, 17.263], [8.991, 7.342, 17.317], [3.993, 4.288, 19.416], [10.838, 5.526, 19.499], [7.656, 9.088, 14.122], [4.027, 4.728, 21.523], [8.893, 0.473, 16.722], [9.293, 3.316, 22.008], [9.286, 4.691, 23.475], [2.238, 3.346, 19.906], [7.397, 1.074, 12.261], [9.294, 9.939, 23.485], [5.79, 9.939, 23.488], [5.787, 8.569, 22.015], [2.174, 5.796, 17.076], [4.036, 9.977, 21.531], [2.561, 5.994, 19.305], [0.542, 2.201, 21.726], [4.033, 5.98, 23.109], [2.29, 3.319, 22.012], [0.637, 2.319, 18.826], [0.541, 9.979, 21.527], [0.535, 7.453, 21.718], [5.793, 1.881, 23.534], [2.282, 7.132, 23.538], [7.017, 6.875, 17.653], [5.786, 3.377, 19.875], [5.707, 0.55, 19.835], [4.041, 0.732, 23.114], [3.865, 7.046, 17.023], [6.865, 4.156, 17.566], [9.505, 3.537, 19.817], [2.292, 1.881, 23.542], [5.787, 7.129, 23.536], [1.882, 0.78, 19.363], [7.904, 0.333, 15.08], [7.534, 5.982, 23.104], [8.186, 9.314, 17.669], [7.532, 4.727, 21.519], [5.634, 5.531, 16.929], [9.287, 8.569, 22.011], [0.541, 0.73, 23.115], [3.821, 4.457, 17.43], [5.203, 5.942, 19.19], [0.488, 9.72, 19.364], [7.543, 2.202, 21.721], [9.283, 7.131, 23.535], [6.129, 3.402, 13.035], [1.269, 5.382, 15.456], [2.285, 8.569, 22.012], [4.035, 7.452, 21.724], [1.324, 1.935, 16.965], [2.688, -0.275, 16.038], [2.286, 4.689, 23.485], [9.291, 1.882, 23.541], [9.251, 8.758, 19.951], [0.535, 5.983, 23.108], [9.96, 6.413, 14.288], [0.579, 7.032, 17.994], [0.398, -0.544, 17.374], [2.4, 8.724, 19.897], [5.553, 4.994, 15.088], [8.986, 6.165, 19.251], [3.654, 3.356, 14.059], [10.266, 3.947, 16.033], [4.142, 8.879, 15.763], [5.966, 8.795, 14.961], [5.691, 2.051, 11.495], [7.362, 1.146, 18.073], [2.106, 9.552, 12.175], [8.88, 8.105, 15.376], [3.839, 0.169, 19.516], [8.31, 3.041, 12.93], [4.497, 5.452, 12.79], [10.503, 0.47, 15.286], [0.466, 0.076, 13.383], [7.094, 6.494, 19.709]]}, "run_times": ["melt and quench of 2 cells with the learned potential PET-MAD, 64 runs (164 atoms): 3,015 to 5,520 s each on 4 vCPUs (AMD EPYC, Intel Xeon).", "r²SCAN relaxation, 128 runs (164 atoms): 101 to 997 s each on 16 vCPUs (AMD EPYC, Intel Xeon).", "HSE06 single point, 4 runs (164 atoms): 421 to 898 s each on 16 vCPUs (AMD EPYC, Intel Xeon)."]}